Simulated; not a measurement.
{"formula": "Bi", "space_group": "R-3m", "property": "the elastic constants, and the bulk, shear and Young's moduli", "method": {"name": "small strains, starting from the crystal as relaxed in BEEF-vdW", "program": "VASP 6.6.1", "run_in": "BEEF-vdW", "as_run": ["VASP strained the relaxed crystal, in BEEF-vdW."], "by_quantity": ["bulk modulus: BEEF-vdW, Hill's mean"], "in_general": "The cell is strained slightly along each independent direction, its atoms are relaxed, and the elastic constants are read from the stresses, in the ground state's own method and magnetic order. The moduli are Hill's means for a dense polycrystal at 0 K. They say how a perfect crystal gives at first, and nothing of when it yields or breaks. Our DFT code, VASP or ABINIT gives the forces and stresses, and our own scripts fit the constants to them. Outside our DFT code they also relax the atoms, and they correct VASP's stress for its cutoff."}, "notes": ["VASP strained the relaxed crystal, in BEEF-vdW."], "caution": "Some of these results are doubtful; see the notes after them.", "structure": {"cell": {"a": 4.624, "c": 12.593}, "sites": [["Bi", "6c", 0, 0, 0.2313]], "relaxed_in": "BEEF-vdW", "starting_structure": "a measured one from the Crystallography Open Database"}, "values": {"bulk_modulus_in_GPa": 25, "shear_modulus_in_GPa": 11, "Young's_modulus_in_GPa": 30}, "notes_on_the_results": {"notes": ["Elastic constants in GPa (atoms relaxed under strains of about 1%, x along a and y in the plane of a and b): C₁₁ = 59.1, C₁₂ = 19.8, C₁₃ = 16.8, C₃₃ = 23.5, C₄₄ = 9.1, C₁₄ = −5.9.", "A polycrystal, by Hill's mean: bulk modulus 24.8 GPa, shear modulus 11.5 GPa, Young's modulus 29.8 GPa, Poisson's ratio 0.30. The crystal is so anisotropic that the mean is only a rough guide, since Reuss's and Voigt's bounds put the shear modulus between 9.5 and 13.5 GPa."]}, "run_times": {"this_calculation": ["The learned potential PET-OMat, finite-difference Hessian to precondition DFT's relaxation, 4 runs (2 atoms): 7 to 8 s each on 4 vCPUs (AMD EPYC), summing to 31 s.", "VASP, BEEF-vdW relaxation in a fixed cell for the elastic constants, 4 runs (2 atoms, 18×18×18 k-mesh): from 5.3 min (3 steps) to 10 min (4 steps) on 16 vCPUs, summing to 29 min.", "Together these used 7.8 vCPU-hours."]}}